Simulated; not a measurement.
{"formula": "Sr2InAl", "space_group": "Amm2", "property": "relaxed structure and formation energy", "method": {"name": "r²SCAN", "program": "dft", "known_error": "On alloys and other crystals with few anions or none in our tests, it missed measured formation enthalpies by 0.05 eV per atom and volumes by 1.5% on average. Its competing phases and elements may have used any of our builds. Put on one zero, their energies agreed within 0.13 meV per atom in nine of ten, but about one magnetic run in fifty ended in another state."}, "notes": ["The hull is built from a list of measured and predicted phases of these elements, in the same method. Most of those were relaxed by a learned potential and then loosely by DFT, which in a few left the potential's cell as it was.", "The states at the Fermi level are averaged over about 0.1 eV.", "A label such as Sr1 counts that element's sites, in the structure's order.", "The formation energy is relative to fcc Sr (ferromagnetic in r²SCAN, unlike the real metal; the moments lower that metal by about 8 meV per Sr atom), tetragonal In and fcc Al.", "Our list of phases has no other structure of this formula, so none was compared."], "structure": {"cell": {"a": 4.781, "b": 4.518, "c": 12.694}, "sites": [["Sr", "2a", 0, 0, 0], ["Sr", "2b", 0.5, 0, 0.293], ["In", "2a", 0, 0, 0.7107], ["Al", "2b", 0.5, 0, 0.5818]], "relaxed_in": "r²SCAN", "before_relaxation": {"source": "a calculated one from the Alexandria database", "space_group": "Amm2", "cell": {"a": 4.822, "b": 4.448, "c": 12.752}, "sites": [["Sr", "2a", 0, 0, 0], ["Sr", "2b", 0.5, 0, 0.296], ["In", "2a", 0, 0, 0.7126], ["Al", "2b", 0.5, 0, 0.5817]]}}, "values": {"formation_energy_eV_per_atom": -0.375, "energy_above_hull_meV_per_atom": 48, "cohesive_energy_eV_per_atom": 2.77, "band_gap_eV": 0.0, "states_at_fermi_level_per_eV_per_atom": 0.55, "unenhanced_sommerfeld_coefficient_mJ_per_K2_per_mol_of_atoms": 1.29, "density_g_per_cm3": 3.84, "volume_Å3_per_atom": 34.28, "magnetic_order": "none", "dimensions_of_bonding": 3, "is_polar": true, "nearest_neighbours_Å": {"In–Al": 2.9, "Sr–Al": 3.45, "Sr–In": 3.45}, "neighbours": {"Sr1": "4 Al at 3.45 Å, 3 In (2 at 3.50 and 1 at 3.67 Å) and 4 Sr at 4.21 Å", "Sr2": "4 In at 3.45 Å, 3 Al (2 at 3.51 and 1 at 3.67 Å) and 4 Sr at 4.21 Å", "In": "2 Al at 2.90 Å (111° apart) and 7 Sr (4 at 3.45, 2 at 3.50 and 1 at 3.67 Å)", "Al": "2 In at 2.90 Å (111° apart) and 7 Sr (4 at 3.45, 2 at 3.51 and 1 at 3.67 Å)"}, "lowest_mixture_of_other_formulas": [{"formula": "Sr5InAl5", "space_group": "P-6m2", "share_of_atoms": 0.55, "formation_energy_eV_per_atom": -0.343, "structure_is_from": "OQMD"}, {"formula": "Sr3In2", "space_group": "C2/c", "share_of_atoms": 0.25, "formation_energy_eV_per_atom": -0.484, "structure_is_by_analogy": true}, {"formula": "SrIn", "space_group": "Fdd2", "share_of_atoms": 0.2, "formation_energy_eV_per_atom": -0.564, "structure_is_from": "the Materials Project"}], "energy_above_that_mixture_meV_per_atom": 48}, "notes_on_the_results": {"notes": ["DFT reaches this structure both by itself and after a learned potential has taken the relaxation's first steps. No distortion of lower symmetry was looked for, except any that an order of spins or orbitals brings, so the crystal may be unstable against one.", "No moments survive from a start with parallel spins."]}, "run_times": {"relaxation_and_ground_state": ["The learned potential PET-MAD, first guess at the structure, which DFT may not use (4 atoms): 12 s on 4 vCPUs (AMD EPYC).", "r²SCAN single point, 4 runs (4 atoms): from 8 s (240 k-points, light settings) to 13 s (75 k-points, spin-polarised) on 4 vCPUs (AMD EPYC), summing to 45 s.", "r²SCAN relaxation, 2 runs (4 atoms): 14 s (120 k-points, 5 steps) and 33 s (256 k-points, 10 steps) on 4 vCPUs (AMD EPYC).", "r²SCAN relaxation (4 atoms, 1,512 k-points, 7 steps): 28 s on 16 vCPUs (AMD EPYC).", "r²SCAN single point with band energies (4 atoms, 324 k-points, bands at 284 k-points): 19 s on 4 vCPUs (AMD EPYC).", "Together these used 16 vCPU-minutes."]}}